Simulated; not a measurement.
{"formula": "C7H14Ag2N4S2", "space_group": "P-1", "property": "one free layer's structure and bands, and the energy to peel it off the crystal", "method": {"name": "r²SCAN+rVV10, with HSE06 for the gap that is marked so", "program": "dft", "known_error": "In our tests its exfoliation energies lay within the wide scatter of measurements for three crystals and 35% under the one measurement for a fourth, the gaps of 11 monolayers were on average a fifth narrower than tunnelling spectra give on a substrate (which itself narrows them), and the ionisation energies of three dichalcogenides were within 0.15 eV of the usual values on a substrate, so that with the narrow gaps their affinities came out 0.4 to 0.6 eV too large, while wide-gap BN's ionisation energy was 1.5 eV too small. Those tests were all without HSE06."}, "notes": ["Here k is in the reciprocal vectors of the layer's cell.", "The layer's values leave out spin–orbit coupling.", "The shortest contact between the crystal's layers is H–H.", "The layer was relaxed with about 14 Å of vacuum between its images, keeping its symmetry, and wasn't tested for distortions or unstable vibrations. Its cell is converged to about 0.3% by its stress, with any steps made between relaxations in fixed cells.", "The space group and the ground state are the bulk crystal's, as are the sizes of the errors in the later notes, though their warnings about the method hold for the layer too.", "The remaining notes are on the crystal's structure and ground state.", "r²SCAN+rVV10 puts Cu's and Ag's filled d levels too high, so such a compound's gap is typically 0.6 to 1.1 eV too narrow, and can close."], "caution": "Some of these results are doubtful; see the notes after them.", "values": {"exfoliation_energy_meV_per_Å2": null, "exfoliation_energy_without_relaxing_the_layer_meV_per_Å2": 25.9, "layer_band_gap_eV": null, "layer_spacing_in_the_crystal_Å": 6.23, "shortest_contact_between_layers_Å": 2.14}, "structure": {"free_layer": {"layer_group_in_its_standard_setting": "p-1", "cell": {"a": 5.899, "b": 16.746, "gamma": 90.95}, "columns": ["element", "x", "y", "height_Å"], "atoms": [["Ag", 0.8924, 0.0211, -1.222], ["Ag", 0.0934, 0.4557, -1.157], ["Ag", 0.9066, 0.5443, 1.157], ["Ag", 0.1076, 0.9789, 1.222], ["C", 0.2663, 0.1126, -3.17], ["C", 0.2834, 0.1681, -1.977], ["C", 0.5092, 0.2132, -1.886], ["C", 0.5956, 0.5374, -1.585], ["C", 0.3918, 0.9306, -1.327], ["C", 0.5117, 0.2715, -0.716], ["C", 0.7358, 0.3159, -0.494], ["C", 0.2642, 0.6841, 0.494], ["C", 0.4883, 0.7285, 0.716], ["C", 0.6082, 0.0693, 1.327], ["C", 0.4044, 0.4626, 1.585], ["C", 0.4908, 0.7868, 1.886], ["C", 0.7166, 0.8319, 1.977], ["C", 0.7337, 0.8874, 3.17], ["N", 0.0398, 0.0737, -3.23], ["N", 0.4289, 0.4988, -1.714], ["N", 0.5648, 0.9582, -1.692], ["N", 0.8116, 0.3651, -1.641], ["N", 0.1884, 0.6349, 1.641], ["N", 0.4352, 0.0418, 1.692], ["N", 0.5711, 0.5012, 1.714], ["N", 0.9602, 0.9263, 3.23], ["H", 0.3036, 0.1457, -4.094], ["H", 0.0395, 0.0279, -3.894], ["H", 0.9237, 0.113, -3.562], ["H", 0.3908, 0.0655, -3.072], ["H", 0.5401, 0.2454, -2.827], ["H", 0.8503, 0.3295, -2.425], ["H", 0.145, 0.2112, -2.013], ["H", 0.68, 0.3995, -1.942], ["H", 0.6463, 0.1702, -1.763], ["H", 0.2572, 0.1329, -1.063], ["H", 0.3776, 0.3154, -0.855], ["H", 0.2804, 0.6443, -0.364], ["H", 0.8705, 0.2741, -0.259], ["H", 0.5308, 0.7608, -0.205], ["H", 0.4692, 0.2392, 0.205], ["H", 0.1295, 0.7259, 0.259], ["H", 0.7196, 0.3557, 0.364], ["H", 0.6224, 0.6846, 0.855], ["H", 0.7428, 0.8671, 1.063], ["H", 0.3537, 0.8298, 1.763], ["H", 0.32, 0.6005, 1.942], ["H", 0.855, 0.7888, 2.013], ["H", 0.1497, 0.6705, 2.425], ["H", 0.4599, 0.7546, 2.827], ["H", 0.6092, 0.9345, 3.072], ["H", 0.0763, 0.887, 3.562], ["H", 0.9605, 0.9721, 3.894], ["H", 0.6964, 0.8543, 4.094], ["S", 0.8337, 0.5881, -1.443], ["S", 0.147, 0.8912, -0.861], ["S", 0.853, 0.1088, 0.861], ["S", 0.1663, 0.4119, 1.443]], "relaxed_in": "r²SCAN+rVV10"}, "bulk_crystal": {"cell": {"a": 5.872, "b": 6.732, "c": 15.628, "alpha": 85.33, "beta": 84.55, "gamma": 79.87}, "sites": [["Ag", "2i", 0.0626, 0.2313, 0.0492], ["Ag", "2i", 0.145, 0.2695, 0.5239], ["C", "2i", 0.2466, 0.763, 0.3269], ["C", "2i", 0.3635, 0.8745, 0.7934], ["C", "2i", 0.3529, 0.6743, 0.576], ["C", "2i", 0.3951, 0.6521, 0.8224], ["C", "2i", 0.4079, 0.7776, 0.0499], ["C", "2i", 0.4168, 0.0648, 0.2528], ["C", "2i", 0.4606, 0.8443, 0.2867], ["N", "2i", 0.1283, 0.875, 0.4008], ["N", "2i", 0.1717, 0.5887, 0.8529], ["N", "2i", 0.3988, 0.2557, 0.9791], ["N", "2i", 0.4816, 0.2688, 0.4583], ["H", "2i", 0.0632, 1.0196, 0.3802], ["H", "2i", 0.0821, 0.5785, 0.8013], ["H", "2i", 0.1205, 0.7692, 0.2791], ["H", "2i", 0.2023, 0.4479, 0.8831], ["H", "2i", 0.2496, 0.8876, 0.4418], ["H", "2i", 0.2225, 0.9097, 0.7502], ["H", "2i", 0.2947, 0.6047, 0.35], ["H", "2i", 0.3088, 0.9644, 0.8495], ["H", "2i", 0.2787, 0.0891, 0.2085], ["H", "2i", 0.3572, 0.1625, 0.3061], ["H", "2i", 0.4095, 0.1761, 0.6656], ["H", "2i", 0.4797, 0.5633, 0.7687], ["H", "2i", 0.4619, 0.2491, 0.7662], ["H", "2i", 0.5079, 0.6202, 0.8753], ["S", "2i", 0.1166, 0.6006, 0.6216], ["S", "2i", 0.1391, 0.8228, 0.0918]], "relaxed_in": "r²SCAN+rVV10", "starting_structure": "a measured one from the Crystallography Open Database"}}, "ground_state": {"method": "r²SCAN+rVV10", "program": "dft", "energy_above_hull_meV_per_atom": 166, "magnetic_order": "none"}, "notes_on_the_results": {"notes": ["As the free layer relaxes it breaks or forms bonds (Ag–Ag goes from 3.80 to 2.85 Å), so it's no longer the crystal's layer. So the relaxed layer's figures are unreliable, and none is given as a value. Its structure is given as its runs left it.", "The layer changes its shape when it's freed, with atoms moving by up to 0.6 Å.", "Where the edges lie is less sure than the gap, since other valleys may come close.", "In HSE06, by the DFT code, at the same positions and without spin–orbit coupling, the layer's gap is 3.97 eV, indirect by 0.26 eV. The crystal's gap in HSE06 is 4.24 eV.", "The lowest empty level lies so near the vacuum's that it may be a diffuse state, which spreads out from the layer's faces. Its depth, and so the gap and the affinity, can depend much on the functional."]}, "run_times": {"this_property": ["r²SCAN+rVV10 single point, 9 runs (58 atoms): from 13 s (40 k-points) to 21 s (8 k-points, cell with vacuum) on 16 vCPUs (AMD EPYC), summing to 2.4 min.", "r²SCAN+rVV10 relaxation in a fixed cell, 7 runs (58 atoms): from 37 s (40 k-points, 9 steps) to 98 s (8 k-points, cell with vacuum, 18 steps) on 16 vCPUs (AMD EPYC), summing to 7.2 min.", "r²SCAN+rVV10 single point with band energies, 3 runs (58 atoms, 8 k-points, cell with vacuum): from 28 s (bands at 26 k-points) to 77 s (bands at 43 k-points) on 16 vCPUs (AMD EPYC), summing to 2.3 min.", "HSE06 single point with band energies, 2 runs (58 atoms): 27 s (12 k-points, bands at 2 k-points) and 50 s (3 k-points, bands at 3 k-points, cell with vacuum) on 32 vCPUs.", "Together these used 3.8 vCPU-hours."]}}